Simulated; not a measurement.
{"formula": "AgOF2", "space_group": "C2", "property": "magnetic ground state among collinear orders", "method": {"name": "r²SCAN+rVV10", "program": "dft", "known_error": "On insulators without a U in our tests, it told rightly whether a magnet has a net moment or is an antiferromagnet in 124 of 135, missed measured ordered moments by 0.4 μB on average, and gave an order to 9 of 22 that really have none. Its competing phases and elements may have used one too. Put on one zero, their energies agreed within 0.13 meV per atom in nine of ten, but about one magnetic run in fifty ended in another state."}, "notes": ["The moments are spins alone, and a site's is that within a sphere whose radius is about 0.4 of its atom's shortest bond.", "A label such as F1 counts that element's sites, in the structure's order.", "Without a U, the gap in r²SCAN+rVV10 of a compound with moments on an open d shell can be several times too narrow."], "caution": "Some of these results are doubtful; see the notes after them.", "structure": {"cell": {"a": 11.912, "b": 3.811, "c": 5.795, "beta": 93.15}, "sites": [["Ag", "4c", 0.2489, 0, 0.2465], ["O", "4c", 0.0012, 0.3937, 0.3962], ["F", "4c", 0.1693, 0.5892, 0.0597], ["F", "4c", 0.1748, 0.9049, 0.5604]], "relaxed_in": "r²SCAN+rVV10", "starting_structure": "a calculated one from the Alexandria database"}, "values": {"magnetic_order": "antiferromagnetic", "kind_of_order_is_decided_in_this_method": true, "net_moment_μB_per_formula_unit": 0.0, "site_moments_μB": {"Ag": [0.54, -0.54], "O": [0.56, -0.56], "F1": [0.19, -0.19]}, "list_of_orders": [{"order": "the ground state's order (spins opposed in none of the Ag–Ag pairs at 3.44 Å, all at 3.47 Å and all at 5.78 Å)", "energy_meV_per_magnetic_atom": -12.4}, {"order": "spins opposed in all of the Ag–Ag pairs at 3.44 Å, all at 3.47 Å and none at 5.78 Å", "energy_meV_per_magnetic_atom": -11.4}, {"order": "spins opposed in half of the Ag–Ag pairs at 3.44 Å, half at 3.47 Å and none at 5.78 Å", "energy_meV_per_magnetic_atom": -8.7}, {"order": "spins opposed in all of the Ag–Ag pairs at 3.44 Å, none at 3.47 Å and all at 5.78 Å", "energy_meV_per_magnetic_atom": -8.1}, {"order": "parallel spins", "energy_meV_per_magnetic_atom": 0}]}, "ground_state": {"method": "r²SCAN+rVV10", "program": "dft", "energy_above_hull_meV_per_atom": 79}, "notes_on_the_results": {"notes": ["By their coarse meshes of k-points, the list's energies can be several meV off.", "The crystal's relaxation began in space group P1 with 8 atoms in the primitive cell, and ended within 0.03 Å of the higher symmetry of space group C2.", "Spins are parallel out to 3.43 Å, and opposed in all of the Ag–Ag pairs at 3.50 Å and in none at 3.81 Å.", "This is the lowest state found from 17 collinear starts. The list's distances and energies, per Ag, are from rougher runs with fewer k-points, on the structure relaxed from parallel spins. With the two compared states relaxed and with the full k-points, this state lies 16.7 meV per Ag below parallel spins. The list leaves out further states, from −6.7 up."]}}